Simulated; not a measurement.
{"formula": "MnSc2Se4", "space_group": "Fd-3m", "property": "vacancy", "of": {"defect": "Sc vacancy", "ends_as": "Mn on Sc's site, 4.6 Å from a vacancy of Mn", "charge": 0}, "method": {"name": "r²SCAN supercell, relaxed in a fixed cell", "program": "dft", "known_error": "In 25 pure metals the vacancy's energy was 0.3 eV from the measured one on average and up to 1.1 eV off, and five vacancies other than O's in compounds with a gap were 0.2 to 1.1 eV too low; no alloy or metallic compound was checked, and of magnetic compounds only two oxides, whose O vacancies were 0.3 and 0.9 eV too high."}, "notes": ["It is in an antiferromagnetic supercell of 84 atoms that repeats every 11.1 Å.", "In the compound the chemical potential of Sc is at most its element's, and wherever it is lower, the vacancy costs less by as much.", "This functional tends to spread holes that may really be localised, with a distortion and a deep level, and no starting structure was made to localise a single one.", "Only the neutral defect was calculated, though in a crystal with a gap a charged one may cost less.", "The remaining notes are on the crystal's structure and ground state.", "r²SCAN can choose the wrong magnetic order, or give one to a crystal that really has none."], "caution": "The crystal's structure or ground state is in some doubt; see the notes after the results.", "structure": {"origin_choice": 2, "cell": {"a": 11.119}, "sites": [["Mn", "8a", 0.125, 0.125, 0.125], ["Sc", "16d", 0.5, 0.5, 0.5], ["Se", "32e", 0.2564, 0.2564, 0.2564]], "relaxed_in": "r²SCAN", "starting_structure": "a calculated one from the Materials Project"}, "values": {"formation_energy_with_its_atom_put_in_its_element_eV": 6.33, "the_same_with_no_atom_moved_eV": 8.02, "element_as": "hcp Sc (space group P6_3/mmc, ferromagnetic in r²SCAN, unlike the real metal; the moments lower that metal by about 40 meV per Sc atom)", "change_of_net_moment_muB": null}, "ground_state": {"method": "r²SCAN", "program": "dft", "energy_above_hull_meV_per_atom": 0, "magnetic_order": "antiferromagnetic"}, "notes_on_the_results": {"notes": ["A magnetic order or a slight distortion makes its Sc atoms unlike, and this is the cheapest that was calculated.", "Relaxing moves the nearest atoms: 6 Se by 0.15 Å inwards on average. One Mn atom moves into the empty site and leaves its own, so the defect is an antisite, 4.6 Å from a vacancy of Mn. The distances that shorten by 0.4 Å or more, to under 3.6 Å, are 2 Mn–Se from 5.98 to 2.56 Å, 2 Mn–Se from 4.63 to 2.57 Å and 1 Mn–Se from 7.13 to 2.60 Å.", "It has a net moment of 7.51 μB. This cell's electrons don't divide between the spins in whole numbers, as a lone defect's would, so its moment is unsure. The crystal's gap in r²SCAN is 1.29 eV, and the vacancy leaves 2.0 empty states in it, about 0.5 eV above the valence band, and 1.0 holes in the valence band or near it. Electrons or holes crowd the band of so small a cell, and an estimate of that, 0.06 eV, has been taken off the energy.", "A learned potential (PET-OMat) gave DFT its first guesses, and found no other low minimum by pushing the atoms around this vacancy. Six further starting structures for DFT had a new bond between two of the vacancy's anions, or one anion moved into the empty site. Those gave no clearly lower form. The potential also relaxed nearby atoms of other elements into the empty site. Only its lowest result was a further starting structure for DFT, with one Mn moved in from 4.6 Å away. That led to the lowest form. No run began with a new bond between the anions around the site that the Mn left, which might lower the form with the moved Mn. A form with the site still empty could persist behind a barrier, which wasn't calculated. Such a starting structure might lower another site too. Such a search can miss a still lower form. Also relaxed: another Sc from its first guess, 1.46 eV higher (its largest move is Se's 0.08 Å); Sc from its first guess, 1.48 eV higher (its largest move is Sc's 0.08 Å); another Sc from a starting structure with bonded anions, 1.65 eV higher (its largest move is Se's 0.86 Å and its shortest new contact is Se–Se at 2.43 Å); Sc from a starting structure with bonded anions, 1.66 eV higher; another Sc from a starting structure with bonded anions, 1.78 eV higher; Sc from a starting structure with bonded anions, 1.87 eV higher. Part of that comparison is only on the relaxation's coarser k-points.", "The remaining notes are on the crystal's structure and ground state.", "Without a U, the gap in r²SCAN of a compound with moments on an open d shell can be several times too narrow."]}, "run_times": {"this_property": ["The learned potential PET-OMat, relaxations of a supercell with a vacancy (83 atoms, 2 defect positions): 49 s on 16 vCPUs (AMD EPYC).", "r²SCAN relaxation in a fixed cell, 8 runs (83 atoms, 4 k-points, spin-polarised): from 85 s (4 steps) to 7.5 min (21 steps) on 16 vCPUs (AMD EPYC), summing to 30 min.", "r²SCAN single point, 8 runs (spin-polarised): from 31 s (28 atoms, 36 k-points) to 2.5 min (83 atoms, 12 k-points) on 16 vCPUs, summing to 9.1 min.", "r²SCAN single point (28 atoms, 12 k-points, spin-polarised): 37 s on 4 vCPUs (AMD EPYC).", "r²SCAN relaxation in a fixed cell, 3 runs (4 k-points, spin-polarised): from 1.8 min (84 atoms, 4 steps) to 6.0 min (83 atoms, 4 steps) on 16 vCPUs (Intel Xeon), summing to 9.9 min.", "r²SCAN single point, 2 runs (83 atoms, 4 k-points, spin-polarised): 9.5 to 9.7 min each on 4 vCPUs (Intel Xeon).", "r²SCAN single point, 2 runs (83 atoms, spin-polarised): 3.0 min (4 k-points) and 7.5 min (12 k-points) on 16 vCPUs (Intel Xeon).", "Together these used 17 vCPU-hours.", "Its runs, timed or not, include those on the perfect crystal, but not any shared ones behind its element's energy.", "Besides those, the learned potential PET-OMat, relaxations with an atom of another element moved into the empty site: 19 min on 16 vCPUs (AMD EPYC), for 64 vacancies at once."]}}